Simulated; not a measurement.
{"film": "amorphous In–Ga–Zn oxide (In:Ga:Zn = 2:3:1)", "defect": "an oxygen vacancy", "method": "Plane-wave PAW DFT in VASP 6.6.1, with the potentials In_d, Ga_d_GW, Zn, O and H, at 450 eV, in a periodic amorphous cell of about 72 metal atoms, made self-consistent at the one k-point (¼, ¼, ¼). Each run begins with a rough one in PBEsol, which in a charged cell gives a BRMIX warning, as it starts from neutral atoms. Every run is a single point at a structure that r²SCAN relaxed in our DFT code, in a cell that a learned potential had quenched. A defect's structure is a minimum from a search about one site. It needn't be the lowest there, nor its charge the stable one. The cell has one defect for about 100 O, and a uniform background cancels any charge. Its O are matched to the perfect film's by the least movement, which also names any vacant site, and a distance from the defect is from the nearest of that site and its H. r²SCAN and LAK are meta-GGAs, and HSE06 is a screened hybrid. A quadrupole coupling, as NMR sees it, is C_Q = eQV_zz/h, where V_zz is the largest principal value in size of the electric field gradient at the nucleus, with the atoms at rest and no spin. η is that tensor's asymmetry, from 0 to 1, and near 1 the sign of C_Q means little. Q is 2.85783 for ²H, −25.58 for ¹⁷O, 772 for ¹¹⁵In, 107 for ⁷¹Ga and 122 for ⁶⁷Zn, in mb (Pyykkö, Mol. Phys. 116, 1328, 2018), the last good to 8%. The cores are frozen, so their polarisation is left out. The atoms described are any H, any hydroxyl's O, the nearest metal to any H on metal and, where electrons are trapped, the nearby metal or pair of metals whose spheres gain most s electrons in r²SCAN. Beside an H, those must also match the metals that hold the electrons in our DFT code. If that leaves no O or no metal, the most changed one is added, which is that within 4 Å whose 1s level the defect moves most, up or down. In, Ga and Zn count as bonded to O within 2.65, 2.35 and 2.5 Å, and to H within 2.45, 2.2 and 2.25, and H to O within 1.3.", "film's_making": "The film is modelled by 8 cubic, periodic and stoichiometric cells of 174 atoms, with no surface and no hydrogen of their own. A learned potential cooled each from a melt, at 10 K/ps from 1,900 to 700 K, at no pressure. r²SCAN relaxed the cells to zero pressure, though a cube keeps a shear stress of about 1 GPa, and aged them: it put a vacancy (neutral, and +2) or a proton at each O, or a hydride beside each metal atom, relaxed, undid that and relaxed again, and kept any form that was over 0.04 eV lower with no O–O or metal–metal bond. A wider search can still find lower ones. A sputtered or ALD film isn't made so, and its structure may differ.", "known_errors": "Against PySCF's r²SCAN with all electrons in 11 small molecules, the gradients at In, Ga and Zn were on average 10 to 12% too small with the usual potentials, and 2 to 4% with semicore ones, which free the next s and p shells. With either they were about 4% too small at O, and 3% too large at H. In four cells of amorphous InGaZnO₄, semicore potentials raised In's by 10%, Ga's by 9% and Zn's by 4%. No value here is corrected for that. In five defects' cells with the usual potentials, a cutoff of 600 eV or four k-points moved an element's in r²SCAN by under 1% on average. No larger cell was tried, and no second code has repeated a film.", "lab_check": "Against seven measured couplings of Zn, Ga and O in crystalline oxides and hydroxides, r²SCAN's median miss was 20%, which misses our bar of 15%, LAK's 20% and HSE06's 18%. r²SCAN's were 20 to 26% too small at three Ga, 43% at the one Zn, and up to 17% too large at three O. With semicore potentials, which we tried afterwards, its median miss was 18%. We found none at In or H, or in a film.", "series": "Quadrupole couplings: oxygen vacancies in amorphous In–Ga–Zn oxide (In:Ga:Zn = 2:3:1)", "cell": {"name": "cell 1, site 86", "atoms_with_no_defect": "In24 Ga36 Zn12 O102", "side_Å": 13.03, "film's_density_g/cm³": 5.81}, "charge": "+2", "metals_about_the_vacant_site_in_the_perfect_film": "InGa2", "atoms_within_4_Å_of_the_defect_or_described_below,_by_their_numbers_in_this_cell,_xyz_in_Å": "the vacant site: 0.00 0.00 0.00; O 81: 0.90 1.46 1.42; Ga 35: 2.26 0.66 0.47; In 8: -0.38 -1.76 1.80; O 140: 2.54 -1.10 -0.11; O 159: -0.01 2.74 -0.79; O 156: 0.10 -2.87 0.12; O 147: -1.94 -0.53 2.18; O 132: 1.39 -1.11 2.59; O 97: -1.93 0.82 -2.60; Ga 29: -1.59 2.42 -1.71; In 16: 1.68 -2.59 -1.37; O 145: 2.79 1.68 -0.91; Ga 53: 1.43 2.45 -1.90; O 169: 0.60 -1.66 -2.94; Zn 67: 0.96 0.68 3.23; Zn 64: -0.49 -0.15 -3.43; Ga 32: 0.56 3.30 1.18; O 154: 1.05 1.33 -3.36; O 120: -3.89 -0.84 0.06", "about_this_form": ["The perfect film here is a lower form of the cell, to which the search for this defect led.", "The film doesn't go back once this defect is undone, so its changes include a lasting rearrangement."], "nuclei": [{"nucleus": "¹⁷O of atom 145", "is": "the most changed O within 4 Å", "neighbours_(and_how_many_O_each_metal_has)": "Ga at 1.80 Å (4 O), Ga at 1.85 Å (4 O), In at 2.28 Å (5 O)", "from_the_defect_Å": 3.38, "in_the_perfect_film": "Ga at 1.83 Å (5 O), Ga at 1.96 Å (5 O), In at 2.26 Å (5 O)", "moved_from_there_Å": 0.34, "in_the_perfect_film_in_r²SCAN": {"C_Q_MHz": 3.97, "η": 0.31}, "C_Q_MHz": {"r²SCAN": 3.48, "LAK": 3.27, "HSE06": 3.62}, "η": {"r²SCAN": 0.14, "LAK": 0.1, "HSE06": 0.17}}, {"nucleus": "¹¹⁵In of atom 8", "is": "the most changed metal within 4 Å", "neighbours": "O at 2.02, 2.04, 2.07, 2.18 and 2.40 Å; nearest metal Ga at 2.90 Å", "from_the_defect_Å": 2.54, "in_the_perfect_film": "O at 2.04, 2.06, 2.08, 2.15 and 2.38 Å; nearest metal Ga at 2.96 Å", "moved_from_there_Å": 0.42, "in_the_perfect_film_in_r²SCAN": {"C_Q_MHz": -174, "η": 0.62}, "C_Q_MHz": {"r²SCAN": 307, "LAK": 303, "HSE06": 326}, "η": {"r²SCAN": 0.52, "LAK": 0.52, "HSE06": 0.51}}], "other_atoms_within_4_Å": {"columns": "the atom (and its neighbours), its distance from the defect in Å, C_Q in MHz in the perfect film in r²SCAN, the same here in r²SCAN, LAK and HSE06, and η here in r²SCAN", "rows": ["O 81 (Ga2Zn, was Ga2Zn2) 2.23 -2.66 4.79 -4.51 4.99 0.97", "Ga 35 (4 O, was 5 O) 2.40 12.9 20.5 20.4 21.4 0.16", "O 140 (In2Ga2) 2.77 1.97 2.62 2.49 2.70 0.91", "O 159 (Ga3) 2.85 5.36 6.14 5.69 6.33 0.06", "O 156 (In3Ga) 2.87 -3.28 3.56 3.27 3.75 0.64", "O 147 (InGa2) 2.97 4.61 4.58 4.14 4.82 0.63", "O 132 (In3Zn) 3.14 -2.30 -3.05 -2.89 -3.19 0.83", "O 97 (GaZn2, was GaZn3) 3.34 3.40 5.14 4.80 5.28 0.34", "Ga 29 (4 O) 3.36 -22.4 15.8 15.7 16.5 0.08", "In 16 (5 O) 3.38 -232 -220 -217 -234 0.92", "Ga 53 (4 O, was 5 O) 3.42 -6.8 -11.6 -11.6 -12.0 0.90", "O 169 (InGaZn) 3.43 4.67 4.75 4.33 4.99 0.11", "Zn 67 (4 O) 3.43 -18.2 15.5 15.8 15.8 0.20", "Zn 64 (4 O) 3.46 -21.0 -26.5 -26.8 -27.7 0.32", "Ga 32 (5 O) 3.55 -15.9 12.7 12.9 13.1 0.97", "O 154 (InGaZn2) 3.76 -2.41 2.96 2.80 3.11 0.90", "O 120 (InGaZn) 3.98 5.00 5.61 5.09 5.86 0.07"]}, "run_times": ["r²SCAN ground state, with core levels and field gradients, in VASP, 2 runs (173 to 174 atoms): 734 to 914 s each on 16 vCPUs (AMD EPYC).", "LAK ground state, with core levels and field gradients, in VASP (173 atoms): 714 s on 16 vCPUs (AMD EPYC).", "HSE06 ground state, with core levels and field gradients, in VASP (173 atoms): 2,816 s on 16 vCPUs (AMD EPYC)."]}